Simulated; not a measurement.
{"formula": "La8Ga2Ti2O19", "space_group": "Pm", "property": "band gap under pressure", "method": {"name": "r²SCAN, from cells of slightly less and more volume with the shape and atoms relaxed, at 0 K", "program": "dft", "known_error": "In our tests of r²SCAN on nine mostly stiff crystals without moments, the gap's dE/d ln V was on average 1.0 eV from the measured one and its dE/dP 7 meV per GPa, though a soft crystal's error per GPa can be many times that."}, "notes": ["The remaining notes are on the crystal's structure and ground state.", "In a wide-gap oxide of Ti, V, Nb, Ta, Mo or W, the gap in r²SCAN is typically 0 to 15% below the measured edge of absorption, by our tests."], "caution": "Some of these results are doubtful; see the notes after them.", "values": {"gap_slope_with_pressure_meV_per_GPa": -3.1, "gap_slope_with_log_volume_eV": 0.35, "least_direct_gap_slope_with_log_volume_eV": 0.35, "hydrostatic_bulk_modulus_GPa": 116}, "structure": {"cell": {"a": 11.141, "b": 3.933, "c": 11.288, "beta": 90.16}, "sites": [["La", "1a", 0, 0, 0], ["La", "1a", 0.0433, 0, 0.6577], ["La", "1a", 0.4948, 0, 0.9243], ["La", "1a", 0.5369, 0, 0.2776], ["La", "1b", 0.2816, 0.5, 0.131], ["La", "1b", 0.321, 0.5, 0.5148], ["La", "1b", 0.7726, 0.5, 0.7821], ["La", "1b", 0.8039, 0.5, 0.4324], ["Ga", "1a", 0.0859, 0, 0.3415], ["Ga", "1b", 0.2056, 0.5, 0.845], ["Ti", "1a", 0.5993, 0, 0.5924], ["Ti", "1b", 0.7045, 0.5, 0.0865], ["O", "1a", 0.1405, 0, 0.1951], ["O", "1a", 0.1556, 0, 0.8406], ["O", "1a", 0.1865, 0, 0.4658], ["O", "1a", 0.3999, 0, 0.113], ["O", "1a", 0.4411, 0, 0.5583], ["O", "1a", 0.637, 0, 0.7518], ["O", "1a", 0.6613, 0, 0.0925], ["O", "1a", 0.6822, 0, 0.4478], ["O", "1a", 0.8955, 0, 0.8174], ["O", "1a", 0.9332, 0, 0.3822], ["O", "1b", 0.1173, 0.5, 0.9941], ["O", "1b", 0.1847, 0.5, 0.6765], ["O", "1b", 0.3598, 0.5, 0.9086], ["O", "1b", 0.3992, 0.5, 0.3207], ["O", "1b", 0.6193, 0.5, 0.9433], ["O", "1b", 0.6377, 0.5, 0.5937], ["O", "1b", 0.6674, 0.5, 0.2517], ["O", "1b", 0.8574, 0.5, 0.041], ["O", "1b", 0.9134, 0.5, 0.6138]], "relaxed_in": "r²SCAN", "starting_structure": "a calculated one from the Materials Project"}, "ground_state": {"method": "r²SCAN", "program": "dft", "energy_above_hull_meV_per_atom": 52, "band_gap_eV": 3.05, "magnetic_order": "none"}, "notes_on_the_results": {"notes": ["With 2% less and more volume (steps of 0.02 in ln V), and the shape and atoms relaxed, the pressure changes by +2.40 and −2.23 GPa, which is a bulk modulus of 116 GPa. Each 1% of volume changes a by 0.29%, b by 0.22% and c by 0.50%, and the angles too.", "The r²SCAN gap changes by −8 meV when squeezed and by +6 meV when stretched, so dE/d ln V is 0.35 eV and dE/dP is −3.1 meV per GPa.", "The least direct gap changes by −5 meV when squeezed and by +9 meV when stretched, so its dE/d ln V is 0.35 eV and its dE/dP is −3.0 meV per GPa. The two sides differ, so that slope is rough.", "Its elastic constants didn't settle whether the structure is mechanically stable, and these results are for it with its symmetry kept.", "A slope of under 1 eV in the volume is within the method's error, so even its sign is unsure."]}, "run_times": {"this_property": ["r²SCAN relaxation in a fixed cell, 7 runs (31 atoms, 80 k-points): from 44 s (4 steps) to 3.5 min (6 steps) on 16 vCPUs, summing to 13 min.", "r²SCAN single point with band energies, 3 runs (31 atoms, 20 k-points, bands at 29 k-points): 12 to 15 s each on 16 vCPUs (AMD EPYC), summing to 41 s.", "Together these used 3.6 vCPU-hours."]}}